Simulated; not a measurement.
{"formula": "V8GaC4", "space_group": "C2/m", "property": "surface energy and work function", "of": {"face": "(0 1 0)", "termination": "V8GaC4, with V8GaC4 at 1.43 Å beneath it as cut"}, "method": {"name": "r²SCAN on a slab", "program": "dft", "known_error": "In our r²SCAN tests, work functions were 0.2 eV too low on average and up to 0.7 (37 faces of 16 crystals), and five elements' mean surface energies within 21% of measurement; compounds' are untested."}, "notes": ["The surface stress is rough: in our test on one face of a metal, it went from 0.8 to 1.9 N/m with the mesh and the thickness.", "The cut breaks 43.5 V–V (2.80 to 2.92 Å), 15.8 V–C (2.00 Å), 7.9 V–Ga (2.82 to 2.88 Å) and 2.0 Ga–Ga (2.86 Å) bonds per nm², for the two new faces together.", "The slab is bare and stoichiometric. A learned potential (PET-OMat) chose its cut and starting positions, from which r²SCAN relaxed it. A reconstruction may have been missed, and no other thickness was tried."], "values": {"surface_energy_J_per_m2": 3.16, "work_function_eV": 3.72, "tensile_surface_stress_averaged_over_directions_N_per_m": -0.1, "outer_atoms_move_out_from_slab_middle_A": {"V": {"least": -0.26, "greatest": -0.13}, "Ga": -0.38, "C": 0.08}}, "structure": {"cell": {"a": 13.731, "b": 2.862, "c": 9.438, "beta": 128.69}, "sites": [["V", "4i", 0.0398, 0, 0.7494], ["V", "4i", 0.2953, 0, 0.9233], ["V", "4i", 0.3312, 0, 0.6634], ["V", "4i", 0.381, 0, 0.4177], ["Ga", "2a", 0, 0, 0], ["C", "4i", 0.1453, 0, 0.461], ["C", "4i", 0.3331, 0, 0.1667]], "relaxed_in": "r²SCAN", "starting_structure": "a calculated one from the Alexandria database", "slab": {"atoms": 104, "thickness_A": 11.4, "surface_cell": {"a": 9.44, "b": 10.75, "gamma": 85.4}}}, "ground_state": {"method": "r²SCAN", "program": "dft", "energy_above_hull_meV_per_atom": 41, "magnetic_order": "none"}, "run_times": {"this_property": ["The learned potential PET-OMat, first guess at the structure, which DFT may not use (13 atoms): 9 s on 4 vCPUs (Intel Xeon).", "The learned potential PET-OMat, screening and relaxations of candidate slabs, 4 runs (at most 112 atoms): from 36 s (1 face) to 4.3 min (16 faces) on 16 vCPUs, summing to 6.5 min.", "r²SCAN relaxation in a fixed cell, 4 runs (cell with vacuum): from 49 s (26 atoms, 78 k-points, 4 steps) to 2.7 min (104 atoms, 18 k-points, 7 steps) on 16 vCPUs, summing to 7.3 min.", "r²SCAN single point, 8 runs: from 37 s (52 atoms, 76 k-points, cell with vacuum) to 2.1 min (13 atoms, 1,656 k-points) on 16 vCPUs, summing to 13 min.", "Together these used 7.1 vCPU-hours.", "These runs were for 4 cuts of its faces together."]}}